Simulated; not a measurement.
{"formula": "K2RuCl4F2", "space_group": "C2/m", "property": "altermagnetism and spin splitting", "method": {"name": "r²SCAN", "program": "dft", "known_error": "Its classing of a given order agreed with a second analysis for all 137 antiferromagnets in our tests, so it is as sure as the calculated order and structure."}, "notes": ["The remaining notes are on the crystal's structure and ground state.", "r²SCAN can choose the wrong magnetic order, or give one to a crystal that really has none."], "caution": "The crystal's structure or ground state is in some doubt; see the notes after the results.", "structure": {"cell": {"a": 10.804, "b": 6.932, "c": 5.502, "beta": 101.52}, "sites": [["K", "4i", 0.3314, 0, 0.6863], ["Ru", "2a", 0, 0, 0], ["Cl", "8j", 0.096, 0.2431, 0.8045], ["F", "4i", 0.1417, 0, 0.2664]], "relaxed_in": "r²SCAN", "starting_structure": "a calculated one from the Alexandria database"}, "values": {"is_altermagnet": false, "largest_spin_moment_within_a_sphere_μB": 1.13}, "ground_state": {"method": "r²SCAN", "program": "dft", "energy_above_hull_meV_per_atom": 15, "magnetic_order": "antiferromagnetic"}, "notes_on_the_results": {"notes": ["In the calculated order, spins are opposed in all of the Ru–Ru pairs at 5.50 Å and in all at 6.42 Å. The real crystal's pattern can be another.", "It isn't an altermagnet, since a translation takes one spin's atoms to the other's, which makes the two spins' bands the same at every k-point. None of the orders that were searched is one.", "The remaining notes are on the crystal's structure and ground state.", "Without a U, the gap in r²SCAN of a compound with moments on an open d shell can be several times too narrow.", "The ground state leaves out spin–orbit coupling, which is strong on Ru, and can change or remove the moments, and with them the order and any gap."]}}